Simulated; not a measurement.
{"formula": "Zr4PdGa", "space_group": "I422", "property": "relaxed structure and formation energy", "method": {"name": "r²SCAN", "program": "dft", "known_error": "On alloys and other crystals with few anions or none in our tests, it missed measured formation enthalpies by 0.05 eV per atom and volumes by 1.5% on average. Its competing phases and elements may have used any of our builds. Put on one zero, their energies agreed within 0.13 meV per atom in nine of ten, but about one magnetic run in fifty ended in another state."}, "notes": ["A learned potential took the relaxation's first steps, and DFT finished it. No distortion of lower symmetry was looked for, except any that an order of spins or orbitals brings, so the crystal may be unstable against one.", "The hull is built from a list of measured and predicted phases of these elements, in the same method. Most of those were relaxed by a learned potential and then loosely by DFT, which in a few left the potential's cell as it was.", "In our tests the cohesive energies of 22 transition metals missed by 0.4 eV per atom on average, and a compound carries its elements' errors in proportion.", "The states at the Fermi level are averaged over about 0.1 eV.", "The formation energy is relative to ω-Zr (lower in r²SCAN than its usual form), fcc Pd (ferromagnetic in r²SCAN, unlike the real metal; the moments lower that metal by about 10 meV per Pd atom) and α-Ga.", "Our list of phases has no other structure of this formula, so none was compared."], "structure": {"cell": {"a": 6.762, "c": 5.306}, "sites": [["Zr", "8j", 0.1556, 0.6556, 0.25], ["Pd", "2a", 0, 0, 0], ["Ga", "2b", 0, 0, 0.5]], "relaxed_in": "r²SCAN", "before_relaxation": {"source": "a calculated one from the Alexandria database", "space_group": "I422", "cell": {"a": 6.799, "c": 5.304}, "sites": [["Zr", "8j", 0.1554, 0.6554, 0.25], ["Pd", "2a", 0, 0, 0], ["Ga", "2b", 0, 0, 0.5]]}}, "values": {"formation_energy_eV_per_atom": -0.487, "energy_above_hull_meV_per_atom": 23, "cohesive_energy_eV_per_atom": 5.44, "band_gap_eV": 0.0, "states_at_fermi_level_per_eV_per_atom": 1.01, "unenhanced_sommerfeld_coefficient_mJ_per_K2_per_mol_of_atoms": 2.38, "density_g_per_cm3": 7.41, "volume_Å3_per_atom": 20.22, "magnetic_order": "none", "dimensions_of_bonding": 3, "is_polar": false, "nearest_neighbours_Å": {"Pd–Ga": 2.65, "Zr–Ga": 2.88}, "neighbours": {"Zr": "2 Ga at 2.88 Å, 2 Pd at 2.88 Å and 11 Zr at 2.98 to 3.61 Å", "Pd": "2 Ga at 2.65 Å and 8 Zr at 2.88 Å", "Ga": "2 Pd at 2.65 Å and 8 Zr at 2.88 Å"}, "lowest_mixture_of_other_formulas": [{"formula": "Zr2Ga", "space_group": "I4/mcm", "share_of_atoms": 0.5, "formation_energy_eV_per_atom": -0.53, "structure_is_from": "the Materials Project"}, {"formula": "Zr2Pd", "space_group": "I4/mmm", "share_of_atoms": 0.5, "formation_energy_eV_per_atom": -0.49, "structure_is_from": "the Materials Project"}], "energy_above_that_mixture_meV_per_atom": 23}, "notes_on_the_results": {"notes": ["The relaxed crystal is itself among the listed phases, one from Alexandria.", "No lower state came from starting with parallel or opposed spins."]}, "run_times": {"relaxation_and_ground_state": ["The learned potential PET-MAD, first guess at the structure, which DFT may not use (6 atoms): 20 s on 4 vCPUs (AMD EPYC).", "r²SCAN single point, 16 runs: from 8 s (6 atoms, 256 k-points, light settings) to 26 s (12 atoms, 128 k-points, spin-polarised, light settings) on 4 vCPUs, summing to 4.0 min.", "r²SCAN relaxation (6 atoms, 7×7×7 k-mesh, 6 steps): 14 s on 4 vCPUs (AMD EPYC).", "r²SCAN relaxation (6 atoms, 9×9×9 k-mesh, 6 steps): 19 s on 16 vCPUs (AMD EPYC).", "r²SCAN single point with band energies (6 atoms, 360 k-points, bands at 216 k-points): 19 s on 4 vCPUs (AMD EPYC 9R45).", "Together these used 25 vCPU-minutes."]}}